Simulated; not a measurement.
{"fragment": "Al(C2H5)2Cp", "formula": "AlC9H15", "abbreviations": {"Cp": "cyclopentadienyl, C5H5"}, "face": "RuAl(110)", "about": "Part of a network of reactions for the thermal atomic layer deposition of RuAl on itself. The slab was cut from the crystal at rev-vdW-DF2's lattice (a = 2.993 Å), and is 6.3 Å thick, with its lowest 50% of atoms held and Al and Ru outermost. In rev-vdW-DF2 its surface energy is 42% above that of the lowest face that was tried, (100), at chemical potentials midway between those of the film's equilibria with its two neighbouring solids. In rev-vdW-DF2's tests of this slab with Cl, CO and an adatom, a finer k-mesh than the energies' moved an energy of adsorption by up to 0.007 eV (0.4%), a wider cell (where the site was the same) by 0.01 eV (0.6%), and more held layers by 0.05 eV (2.7%), where the percentages are of those energies' mean size. The clean slab has no moment in rev-vdW-DF2, but r²SCAN+rVV10 has a magnetic state that is 1 meV an atom lower, which isn't used.", "method": "Plane-wave PAW DFT. rev-vdW-DF2 made the structures and vibrations, from starts that learned potentials proposed, and r²SCAN+rVV10, optB88-vdW and RPBE are single points on those structures. optB88-vdW is close kin to rev-vdW-DF2, so their agreement shows little, and RPBE has no dispersion, so it binds large fragments too weakly. A star marks what is adsorbed. Each fragment is alone in its cell on a clean face, where a film that grows is crowded and rough. Energies are electronic, with no zero-point energy unless they say so. The slab is Al56Ru56, with its lowest 56 atoms held, in a cell of 1.77 nm² by 25 Å, with a dipole correction. Its k-mesh is 2×2 shifted for structures and 3×3 shifted for energies, which are extrapolated from a Gaussian smearing of 0.2 eV. Each energy had a search for lower electronic states. rev-vdW-DF2's also tested for a magnet, and the other methods have spin only where it found one. Free molecules and solids were relaxed in rev-vdW-DF2 too, in cells and meshes of their own, and each method has one cutoff for them and the slab. Atoms count as bonded within 1.22 times the sum of their covalent radii plus 0.1 Å, and hollows of different stacking aren't told apart. Wavenumbers are with the slab held still, so by the reduced mass the stretch of a bond to one of its atoms is too low, by up to about half where that atom is much the lighter.", "search": "The learned potential PET-MAD relaxed 112 starts, which were made by docking it at random sites. It then tried 96 changes to the lowest. Another learned potential relaxed 144 more starts. DFT relaxed 4 of the proposed structures.", "known_errors": ["Against 9 binding energies of H, O and small molecules on Ru, Rh and Ir, derived from measurements, the mean absolute error was 0.33 eV (29% of the mean size) in rev-vdW-DF2, 0.49 (43%) in r²SCAN+rVV10, 0.33 (29%) in optB88-vdW and 0.29 (25%) in RPBE. In rev-vdW-DF2, all of them were too strong. RPBE's error is mostly that of NH₃ and two alkanes, which it binds too weakly or not at all. In rev-vdW-DF2, 7 differences between them of over 0.2 eV (0.61 on average) were 25% off, and 100% had the right sign. So rev-vdW-DF2 missed our pass mark (0.2 eV and 25%, with differences under 50% off and 85% right in sign). Trends between faces are barely tested. No measured case had a halogen, a precursor or a large ligand, or was on Mo or a compound.", "In all 26 whole reactions that were checked against tabulated enthalpies (of metal halides, carbonyls and RuO₄), all four methods put the way from the gaseous precursor to the film too far uphill, by a mean 1.6 to 1.9 eV a molecule (47% to 57% of the mean size). Their spread doesn't show this error, and how it's shared among the steps is unknown.", "A random 75 early fragments were searched again, about three times as hard and from another seed. In rev-vdW-DF2 that found a state over 0.1 eV lower (3% of a mean formation energy) in 6 of them, by at most 0.8 eV. The larger ones among them had had about 50 to 65 starts on PET-MAD, where later ones have 112."], "first_starts_that_became_something_else_on_PET-MAD": {"Al(C2H5)(Cp)* + C2H5*": 1, "Al(cyclo[CH(CH3)CHCHCHCHCH])(C2H5)* + H*": 1, "Al(cyclo[CH(CH2CH3)CHCHCHCH])(C2H5)*": 1}, "adsorption_energy_eV": {"reaction": "Al(C2H5)2Cp(g) → Al(C2H5)2(Cp)*", "rev-vdW-DF2": -3.23, "r²SCAN+rVV10": -3.6, "optB88-vdW": -3.01, "RPBE": -0.87, "range": "2.73 eV, 102% of their mean size (0.59 eV without RPBE)", "signs": "agree"}, "formation_energy_eV": {"reaction": "Al(solid) + 9 CH4(g) → Al(C2H5)2(Cp)* + 10.5 H2(g)", "rev-vdW-DF2": 5.4, "r²SCAN+rVV10": 6.07, "optB88-vdW": 5.41, "RPBE": 8.87, "range": "3.47 eV, 54% of their mean size (0.67 eV without RPBE)", "signs": "agree"}, "desorption": {"about": "Whole, by detailed balance with an ideal gas, assuming that every collision sticks with no barrier, on 15 sites a nm². It may react sooner. The adsorbate's atoms vibrate harmonically on a rigid slab, with imaginary modes and those under 50 cm⁻¹ raised to that, which understates the entropy of what is loosely bound.", "°C": [200, 300, 400], "rev-vdW-DF2_zero_point_change_on_adsorbing_eV": -0.08, "free_energy_of_adsorption_at_10_Pa_eV": {"rev-vdW-DF2": [-1.65, -1.3, -0.96], "r²SCAN+rVV10": [-2.02, -1.67, -1.33], "optB88-vdW": [-1.42, -1.08, -0.73]}, "log10_rate_constant_per_s": {"rev-vdW-DF2": [-13.8, -7.7, -3.4], "r²SCAN+rVV10": [-17.7, -10.9, -6.2], "optB88-vdW": [-11.4, -5.7, -1.7], "range": [6.3, 5.2, 4.5]}, "unbound_at_this_structure_or_too_weakly_bound_for_a_rate_in": ["RPBE"]}, "in_rev-vdW-DF2": {"bonded": "Al to 1 Al and 2 Ru; C to 1 Ru (×5)", "bonds_to_the_slab_Å": {"Al1–Ru(s)": [2.48, 2.6], "Al1–Al(s)": [2.59], "C9–Ru(s)": [2.34], "C16–Ru(s)": [2.26], "C18–Ru(s)": [2.24], "C20–Ru(s)": [2.28], "C24–Ru(s)": [2.25]}, "own_bonds_Å": {"Al1–C2": 2.0, "C2–H4": 1.15, "C2–C5": 1.53, "Al1–C9": 2.17, "Al1–H11": 1.97, "C9–C12": 1.53, "C16–C18": 1.49, "C18–C20": 1.43, "Al1–C22": 2.04, "C20–C22": 1.53, "C16–C24": 1.44, "C22–C24": 1.52}, "bader_charge_e": -0.24, "bader_charges_e": {"Al1": 2.1, "C2": -0.68, "C5": 0.03, "C9": -0.45, "C12": 0.04, "C16": -0.17, "C18": -0.16, "C20": -0.14, "C22": -0.61, "C24": -0.13}, "work_function_eV": {"clean": 4.91, "with_it": 4.25}, "d_band_centre_of_the_bonded_atoms_when_clean_eV": -0.83, "largest_move_of_a_slab_atom_Å": 0.19, "wavenumbers_cm-1": "68 90 100 111 119 133 146 164 181 211 231 243 263 272 298 320 322 328 374 421 481 525 554 564 576 724 735 784 790 870 886 888 898 910 945 952 953 956 982 991 993 1029 1039 1137 1165 1178 1194 1219 1253 1280 1305 1323 1342 1343 1360 1376 1398 1429 1432 1445 2444 2605 2661 2767 2899 2916 2924 2954 2961 2973 3008 3056 3062 3071 3077", "poses_and_their_eV_above_it_on_the_structures_mesh": [["Al to 1 Al and 2 Ru; C to 1 Ru (×5)", 0.0], ["Al to 1 Al and 2 Ru; C to 1 Ru (×5)", 0.04], ["Al to 1 Al and 2 Ru; C to 1 Al and 1 Ru (×2); C to 1 Ru (×3)", 0.26], ["Al to 1 Al and 2 Ru; C to 1 Ru (×3); C to 1 Al and 1 Ru (×2)", 0.28]], "structure_Å": "Al1 0.00 0.00 2.00; C2 -1.86 -0.16 2.70; H3 -1.85 -1.04 3.36; H4 -2.66 -0.49 1.94; C5 -2.43 1.08 3.42; H6 -2.41 1.97 2.78; H7 -3.48 0.94 3.73; H8 -1.84 1.31 4.32; C9 1.02 1.87 2.43; H10 0.41 2.78 2.49; H11 0.61 1.31 3.33; C12 2.47 2.18 2.82; H13 3.12 1.30 2.82; H14 2.92 2.94 2.12; H15 2.53 2.65 3.82; C16 3.00 -3.08 2.13; H17 3.94 -3.48 2.53; C18 1.76 -3.89 2.15; H19 1.76 -4.90 2.56; C20 0.64 -3.00 2.25; H21 -0.30 -3.33 2.70; C22 1.15 -1.59 2.56; H23 1.07 -1.48 3.67; C24 2.64 -1.69 2.24; H25 3.32 -0.98 2.70; Al(s) 0.81 -1.27 -0.11; Ru(s) 0.81 1.42 0.14; Ru(s) -1.74 -0.40 0.10; Ru(s) 3.25 -2.10 0.11; Ru(s) 0.79 -3.83 0.13"}, "notes_on_the_results": {"doubts": ["It has a ring that lies on the slab, and holds its Al by only one carbon, so it's well on the way to splitting."]}, "run_times": ["a search for a fragment's poses with the learned potential PET-MAD (137 atoms): 1,585 s on 16 vCPUs (AMD EPYC).", "relaxations with a learned potential, and not DFT (137 atoms): 29 s on one shared H100.", "rev-vdW-DF2 relaxation of a slab, 5 runs (112 to 137 atoms): 59 to 391 s each on 16 vCPUs (AMD EPYC, Intel Xeon).", "rev-vdW-DF2 single point on a slab, with a search for lower electronic states, 3 runs (112 to 137 atoms): 43 to 1,091 s each on 16 vCPUs (AMD EPYC, Intel Xeon).", "r²SCAN+rVV10 single point on a slab, with a search for lower electronic states, 2 runs (112 to 137 atoms): 177 to 508 s each on 16 vCPUs (AMD EPYC, Intel Xeon).", "optB88-vdW single point on a slab, with a search for lower electronic states, 2 runs (112 to 137 atoms): 151 to 302 s each on 16 vCPUs (Intel Xeon).", "RPBE single point on a slab, with a search for lower electronic states, 2 runs (112 to 137 atoms): 69 to 74 s each on 16 vCPUs (AMD EPYC).", "rev-vdW-DF2 force constants of an adsorbate by finite differences in the DFT code, 5 runs (137 atoms): 723 to 2,115 s each on 16 vCPUs (AMD EPYC, Intel Xeon)."]}